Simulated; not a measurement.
{"material": "amorphous SiO₂/largely crystalline HfO₂ with an oxide layer of Al, at 3.6×10¹⁴ cations/cm²", "family": "thinner and thicker dipole layers between amorphous silica and largely crystalline hafnia", "design": {"dopant": "Al", "codopant": null, "share": 50, "cations": 4}, "added_cations_1e14_per_cm2": {"Al": 3.63}, "method": "Learned potentials made this structure. NEP89 quenched the two films, and PET-MAD relaxed them, and then, with every mass set to 25 u, melted the middle of the stack at 5000 K, held it at 3200 K for 4.5 ps, cooled it to 1400 K in 9 ps and then to 100 K, and relaxed it. r²SCAN at 500 eV (PAW, Γ point, dipole correction) then relaxed it for up to 12 steps, towards 0.12 eV/Å. Atoms tagged 0 stayed where the potentials put them, and those tagged 2 moved as one body. The undoped stacks' and crystalline oxides' values were calculated beforehand in the DFT code, with the same PAW files. A threshold shift is the vacuum step of a blank, which is the same stack with a layer of HfO₂, less this stack's. The blank's layer has as many cations as this one. What HSE06 adds to the blank is taken from a blank with eight. No cell was tested for whether bonds still join the silica to the hafnia.", "check_against_measurements": "At this dose the method failed its check. With La, Al and Y, mean shifts from the blank were 0.165 V off, where predicting no shift gives 0.166, though the three came out in the measured order. From the stack with no layer, which wasn't the check's zero, they were 0.05 V off. The measured values were interpolated or scaled from other doses, and the other elements and quantities are unchecked at this one. Measured with Al alone, in other stacks: +40 mV for each 10¹⁴/cm² (Suarez-Segovia et al., IEEE Electron Device Letters), and +0.12 V for 0.56 nm of its oxide (Zheng et al., IEEE Transactions on Electron Devices, 2022).", "limits": "There is no silicon channel, gate metal or fixed charge, and the layer was put at the interface by hand. The potentials have no explicit long-range electrostatics. PET-MAD's energies favour large dipoles more than r²SCAN's do, so it probably exaggerates differences between layers. The slab's free faces can set its gap. The melt's height is fixed by an assumed volume for each oxide, which the added thickness mostly repeats.", "note": "This is one small glass. Its step scatters from glass to glass by 0.6 to 1.2 V, depending on the layer, so only the mean of many is a prediction. A state's shares are as the DFT code divides it among the atoms, and another division would give other shares.", "zero_of_the_shifts": "The blank only adds HfO₂ to HfO₂, which should shift nothing, yet its vacuum step lies 0.21 ± 0.05 V from that of the stack with no layer, for an unknown cause. So the zero of these shifts is unsure by about that much, and those from the blank were mostly more negative than the measured ones.", "threshold_shift_of_all_cells_V": {"mean": 0.254, "standard_error": 0.081, "cells": 128, "mean_from_the_stack_with_no_layer": 0.468}, "r2SCAN": {"vacuum_step_hafnia_less_silica_eV": -0.618, "slab_gap_eV": 4.173, "highest_filled_state_shares": {"Si": 0.0, "O": 0.95, "Hf": 0.05, "Al": 0.0}, "lowest_empty_state_shares": {"Si": 0.04, "O": 0.56, "Hf": 0.36, "Al": 0.04}, "threshold_shift_V": -0.642, "largest_force_left_eV_per_angstrom": 0.069, "dopants": {"Al": {"effective_coordination_number": 4.2, "oxygen_bond_angstrom": 1.795, "share_of_its_oxygens_on_Si": 0.21, "share_of_its_oxygens_on_Hf": 0.79}}, "Si_O_Si_bridges": 45, "oxygens_on_one_Si": 6, "O_O_bonds": 0}, "structure_from_the_learned_potentials": {"cell_angstrom": [10.5, 10.5, 28.0], "elements": "Si O Si O O O O O O Si O O O O Si Si O Si O Si O O O O Si O Si Si O O Si O O Si Si Si O O O Si O Si O O O Si Si Si Si O O O O O O O O O O O Si Si O O Si O O Si O O O O O O O Hf Hf O O Hf O O O Hf O O Hf O Hf O O Hf O Hf O O Hf Hf O O Hf O O Hf O O O O Hf Hf Hf O O O O O Hf O Hf O O O O O O O O Hf Hf O O O Hf Hf Hf O O O O O O Hf Hf O Al Al O O Al Al O O O O", "tags": "0001010000110101000111100111100111110110010100100001100100011101111000111121211111212121212121111122121121212222111221222221121112212212122212221111111111", "positions_angstrom": [[9.522, 5.212, 6.655], [1.116, 10.161, 7.865], [8.882, 2.516, 6.648], [1.649, 10.27, 12.342], [2.77, 6.05, 5.822], [8.358, 3.17, 12.559], [8.828, 3.955, 5.871], [6.67, 3.954, 9.221], [2.35, 8.626, 5.94], [1.227, 9.735, 6.276], [0.573, 7.954, 13.162], [9.608, 5.67, 12.665], [7.623, 1.512, 6.381], [4.384, 8.285, 10.309], [9.323, 7.994, 6.595], [3.448, 4.449, 9.401], [2.025, 3.406, 5.56], [4.542, 7.228, 9.106], [2.175, 1.933, 7.611], [2.774, 0.653, 11.581], [8.511, 1.195, 10.76], [0.161, 1.318, 9.351], [2.697, 2.175, 12.057], [5.944, 7.46, 8.287], [6.15, 8.318, 6.907], [4.243, 0.0, 11.828], [9.992, 7.194, 12.256], [9.494, 7.997, 9.635], [2.647, 0.582, 9.959], [8.635, 5.38, 8.023], [1.447, 2.0, 6.153], [6.23, 8.776, 12.018], [6.231, 2.253, 11.18], [7.335, 7.624, 11.509], [9.503, 4.188, 11.941], [2.094, 3.685, 12.015], [1.71, 0.561, 5.433], [4.272, 3.09, 9.659], [8.475, 7.926, 17.23], [3.375, 7.465, 6.391], [9.518, 6.581, 5.812], [7.609, 1.817, 11.943], [7.717, 8.217, 6.487], [4.391, 5.739, 9.693], [3.365, 7.484, 8.016], [2.111, 4.739, 6.536], [0.908, 9.512, 13.57], [8.258, 4.146, 8.998], [6.875, 0.624, 7.547], [3.033, 4.495, 7.832], [9.944, 7.774, 8.101], [7.984, 10.185, 15.666], [0.475, 3.56, 12.178], [5.924, 9.937, 6.999], [8.842, 2.826, 8.246], [9.773, 9.519, 10.061], [4.935, 7.755, 5.936], [0.576, 4.932, 7.035], [10.242, 9.147, 5.906], [3.664, 8.236, 12.899], [9.266, 0.457, 9.54], [5.806, 2.659, 9.672], [5.98, 1.523, 8.539], [10.397, 7.133, 10.679], [4.573, 8.916, 11.777], [9.07, 4.354, 10.385], [7.912, 7.63, 9.996], [1.67, 0.915, 8.763], [10.326, 1.927, 6.276], [8.086, 10.448, 8.392], [2.287, 4.378, 10.534], [8.827, 2.307, 15.476], [5.029, 4.009, 15.389], [5.362, 9.329, 14.923], [1.454, 4.602, 22.563], [1.819, 9.994, 16.898], [8.459, 6.047, 21.033], [4.984, 6.381, 14.24], [8.438, 1.285, 18.81], [10.064, 7.314, 18.331], [0.123, 0.678, 16.667], [1.569, 1.1, 18.848], [6.702, 2.211, 20.557], [10.3, 1.89, 18.3], [1.447, 2.158, 22.5], [2.816, 6.081, 15.573], [3.203, 3.454, 22.139], [1.228, 6.075, 18.694], [6.704, 3.461, 22.143], [0.404, 3.524, 17.534], [4.957, 9.852, 22.559], [3.348, 2.287, 18.434], [10.201, 7.454, 20.542], [3.704, 7.945, 14.871], [7.625, 7.516, 14.609], [3.558, 8.838, 16.721], [7.231, 9.467, 14.115], [7.112, 3.164, 15.413], [6.707, 10.181, 20.746], [8.46, 9.859, 22.557], [5.156, 4.846, 17.394], [3.207, 4.925, 20.747], [10.116, 10.335, 14.03], [6.623, 2.123, 18.43], [10.204, 10.18, 20.736], [7.672, 5.017, 14.823], [3.202, 2.204, 20.552], [10.069, 6.112, 16.509], [4.957, 0.795, 21.037], [10.207, 8.708, 22.125], [1.455, 0.792, 21.025], [10.196, 2.208, 20.546], [5.064, 3.419, 18.788], [6.143, 1.517, 16.511], [8.643, 8.172, 12.367], [8.455, 2.166, 22.509], [4.957, 6.043, 21.036], [3.093, 4.055, 17.416], [3.208, 8.706, 22.13], [6.717, 7.459, 20.551], [3.211, 7.452, 20.547], [3.209, 10.177, 20.739], [4.951, 4.604, 22.567], [1.904, 9.299, 14.881], [0.827, 8.81, 18.02], [1.456, 7.411, 22.495], [5.103, 6.219, 18.85], [1.367, 5.172, 17.002], [6.781, 7.415, 18.427], [8.467, 7.415, 22.508], [6.706, 4.931, 20.754], [6.114, 9.208, 18.029], [8.455, 0.799, 21.031], [1.456, 6.038, 21.029], [5.106, 10.267, 16.82], [4.95, 2.161, 22.513], [8.426, 6.246, 19.029], [4.962, 7.412, 22.506], [8.456, 4.609, 22.564], [10.206, 4.925, 20.743], [4.946, 0.937, 18.842], [6.712, 8.709, 22.135], [10.202, 3.455, 22.135], [1.458, 9.852, 22.55], [6.707, 6.171, 13.88], [9.39, 0.672, 15.398], [2.849, 4.468, 13.2], [3.298, 0.952, 16.887], [3.855, 5.003, 14.502], [8.254, 6.538, 16.025], [6.547, 6.28, 16.763], [7.066, 3.781, 17.305], [7.291, 0.83, 13.165], [6.834, 6.236, 12.115]]}, "structure_after_r2SCAN": {"cell_angstrom": [10.5, 10.5, 28.0], "elements": "Si O Si O O O O O O Si O O O O Si Si O Si O Si O O O O Si O Si Si O O Si O O Si Si Si O O O Si O Si O O O Si Si Si Si O O O O O O O O O O O Si Si O O Si O O Si O O O O O O O Hf Hf O O Hf O O O Hf O O Hf O Hf O O Hf O Hf O O Hf Hf O O Hf O O Hf O O O O Hf Hf Hf O O O O O Hf O Hf O O O O O O O O Hf Hf O O O Hf Hf Hf O O O O O O Hf Hf O Al Al O O Al Al O O O O", "tags": "0001010000110101000111100111100111110110010100100001100100011101111000111121211111212121212121111122121121212222111221222221121112212212122212221111111111", "positions_angstrom": [[9.522, 5.212, 6.655], [1.116, 10.161, 7.865], [8.882, 2.516, 6.648], [1.812, 10.102, 12.219], [2.77, 6.05, 5.822], [8.362, 3.124, 12.546], [8.828, 3.955, 5.871], [6.67, 3.954, 9.221], [2.35, 8.626, 5.94], [1.227, 9.735, 6.276], [0.682, 7.846, 13.102], [9.682, 5.606, 12.631], [7.623, 1.512, 6.381], [4.415, 8.312, 10.272], [9.323, 7.994, 6.595], [3.442, 4.443, 9.399], [2.025, 3.406, 5.56], [4.542, 7.228, 9.106], [2.175, 1.933, 7.611], [2.87, 0.59, 11.514], [8.513, 1.152, 10.759], [0.17, 1.306, 9.367], [2.698, 2.094, 12.012], [5.944, 7.46, 8.287], [6.15, 8.318, 6.907], [4.361, -0.006, 11.768], [10.072, 7.122, 12.213], [9.531, 7.976, 9.634], [2.711, 0.563, 9.896], [8.635, 5.38, 8.023], [1.447, 2.0, 6.153], [6.322, 8.728, 11.952], [6.24, 2.234, 11.173], [7.402, 7.555, 11.471], [9.524, 4.126, 11.927], [2.096, 3.602, 11.972], [1.71, 0.561, 5.433], [4.282, 3.096, 9.659], [8.639, 7.702, 17.081], [3.375, 7.465, 6.391], [9.518, 6.581, 5.812], [7.608, 1.771, 11.935], [7.717, 8.217, 6.487], [4.366, 5.745, 9.704], [3.365, 7.484, 8.016], [2.111, 4.739, 6.536], [1.071, 9.4, 13.477], [8.258, 4.146, 8.998], [6.875, 0.624, 7.547], [3.033, 4.495, 7.832], [9.944, 7.774, 8.101], [8.248, 9.999, 15.532], [0.479, 3.46, 12.153], [5.924, 9.937, 6.999], [8.842, 2.826, 8.246], [9.792, 9.499, 10.062], [4.935, 7.755, 5.936], [0.576, 4.932, 7.035], [10.242, 9.147, 5.906], [3.79, 8.184, 12.849], [9.276, 0.43, 9.541], [5.812, 2.658, 9.673], [5.98, 1.523, 8.539], [10.455, 7.089, 10.632], [4.669, 8.904, 11.742], [9.08, 4.32, 10.379], [7.958, 7.587, 9.957], [1.67, 0.915, 8.763], [10.326, 1.927, 6.276], [8.086, 10.448, 8.392], [2.26, 4.322, 10.502], [9.008, 2.178, 15.354], [5.18, 3.844, 15.181], [5.514, 9.171, 14.854], [1.63, 4.348, 22.388], [1.967, 9.84, 16.847], [8.636, 5.793, 20.857], [5.083, 6.254, 14.123], [8.6, 1.074, 18.629], [10.224, 7.084, 18.175], [0.323, 0.523, 16.489], [1.742, 0.826, 18.668], [6.879, 1.958, 20.382], [10.465, 1.665, 18.157], [1.624, 1.905, 22.325], [2.957, 5.937, 15.474], [3.379, 3.2, 21.964], [1.403, 5.862, 18.523], [6.88, 3.207, 21.968], [0.611, 3.306, 17.459], [5.134, 9.599, 22.384], [3.501, 2.107, 18.27], [10.377, 7.2, 20.366], [3.831, 7.815, 14.806], [7.735, 7.363, 14.508], [3.689, 8.672, 16.652], [7.368, 9.324, 14.051], [7.258, 2.949, 15.209], [6.884, 9.927, 20.571], [8.636, 9.605, 22.382], [5.311, 4.645, 17.226], [3.384, 4.671, 20.572], [10.3, 10.291, 13.838], [6.797, 1.938, 18.254], [10.38, 9.926, 20.56], [7.812, 4.853, 14.689], [3.378, 1.95, 20.376], [10.22, 5.879, 16.339], [5.134, 0.542, 20.862], [10.383, 8.454, 21.95], [1.631, 0.539, 20.849], [10.372, 1.954, 20.37], [5.215, 3.203, 18.612], [6.334, 1.299, 16.336], [8.723, 8.106, 12.318], [8.632, 1.912, 22.334], [5.134, 5.79, 20.861], [3.264, 3.86, 17.228], [3.385, 8.453, 21.954], [6.894, 7.206, 20.375], [3.387, 7.199, 20.372], [3.385, 9.923, 20.564], [5.128, 4.351, 22.392], [2.046, 9.178, 14.793], [0.92, 8.634, 17.894], [1.633, 7.157, 22.32], [5.279, 5.987, 18.694], [1.521, 4.961, 16.842], [6.943, 7.199, 18.266], [8.643, 7.162, 22.332], [6.882, 4.678, 20.578], [6.288, 8.994, 17.885], [8.631, 0.546, 20.856], [1.632, 5.785, 20.853], [5.24, 10.098, 16.744], [5.126, 1.908, 22.338], [8.59, 6.001, 18.852], [5.138, 7.158, 22.33], [8.633, 4.356, 22.389], [10.382, 4.672, 20.568], [5.114, 0.732, 18.665], [6.888, 8.455, 21.96], [10.379, 3.202, 21.96], [1.634, 9.599, 22.375], [6.802, 6.02, 13.807], [9.59, 0.559, 15.235], [2.874, 4.38, 13.138], [3.461, 0.809, 16.72], [3.974, 4.87, 14.382], [8.41, 6.323, 15.876], [6.682, 6.088, 16.596], [7.198, 3.576, 17.112], [7.312, 0.811, 13.187], [6.914, 6.156, 12.04]]}, "run_times": ["melt and quench of 2 cells with the learned potential PET-MAD, 64 runs (154 atoms): 1,910 to 7,190 s each on 4 vCPUs (AMD EPYC, Intel Xeon).", "r²SCAN relaxation, 128 runs (154 atoms): 103 to 840 s each on 16 vCPUs (AMD EPYC, Intel Xeon).", "HSE06 single point, 4 runs (154 atoms): 361 to 595 s each on 16 vCPUs (AMD EPYC)."]}